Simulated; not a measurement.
{"formula": "Sc4C2SbSe", "space_group": "P-6m2", "property": "phonon-limited electrical resistivity", "method": {"name": "Harmonic phonons and their coupling to the electrons by linear response in PBEsol, with spin–orbit coupling, and then the Boltzmann equation, whose result our own script scales to the converged plasma energy", "program": "dft", "known_error": "In our tests on 16 heavy metals it gave 0.6 to 1.3 times the measured resistivities, and typically 0.85 times."}, "notes": ["The mesh of phonons stands for a supercell 17 Å wide. The electrons' smearing of 0.4 eV, with which the phonons were calculated, can hide a weak charge-density wave. For the sums over the Fermi surface, the phonons and their coupling were interpolated onto a much denser mesh.", "The resistivity that is given without an axis is the inverse of the conductivity's mean over directions, the mean free path is a mean too, and the plasma energy a root mean square.", "The wire is a square one along the best of three directions at right angles, whose walls scatter every electron diffusely. Wires in other directions may differ: in our two tests on cubic metals, they gave up to 7% more in NiAl, and about twice as much in ReO₃.", "In our tests on 19 superconductors, which were without spin–orbit coupling, λ in PBEsol missed the value inferred from experiment by a factor of 1.4 on average.", "It's in PBEsol since we don't run r²SCAN's linear response with spin–orbit coupling."], "caution": "Some of these results are doubtful; see the notes after them.", "structure": {"cell": {"a": 3.47, "c": 13.206}, "sites": [["Sc", "2g", 0, 0, 0.3587], ["Sc", "2h", "1/3", "2/3", 0.1768], ["C", "2i", "2/3", "1/3", 0.2654], ["Sb", "1a", 0, 0, 0], ["Se", "1d", "1/3", "2/3", 0.5]], "relaxed_in": "r²SCAN", "starting_structure": "a calculated one from the Open Quantum Materials Database"}, "values": {"resistivity_300K_microohm_cm": 59, "resistivity_by_axis_300K_microohm_cm": {"a": 41, "c": 460}, "resistivity_rise_300K_percent_per_K": 0.35, "resistivity_77K_microohm_cm": 13, "resistivity_of_8nm_wire_along_best_of_three_axes_300K_microohm_cm": 61, "current_weighted_mean_free_path_300K_nm": 7.1, "drude_lifetime_300K_fs": 7.9, "electronic_thermal_conductivity_by_wiedemann_franz_300K_W_per_m_K": 12, "plasma_energy_eV": 3.2, "plasma_energy_by_axis_eV": {"a": 4.0, "c": 0.7}, "root_mean_square_fermi_speed_1e6_m_per_s": 0.54, "states_of_both_spins_at_fermi_level_per_eV_per_atom": 0.23, "electron_phonon_coupling_lambda": 0.35, "transport_electron_phonon_coupling": 0.77, "phonon_energy_below_which_half_of_the_transport_coupling_lies_meV": 6.1, "phonon_energy_below_which_half_of_the_resistivity_at_77K_lies_meV": 5.8}, "ground_state": {"method": "r²SCAN", "program": "dft", "energy_above_hull_meV_per_atom": 3, "magnetic_order": "none"}, "notes_on_the_results": {"notes": ["A separate calculation in r²SCAN, without spin–orbit coupling, found an imaginary harmonic phonon, of 4.1i meV. So the crystal may distort, or its softest phonons may depend much on the method or the meshes, and these values may be well off.", "The values aren't for the structure given, but for the one to which it relaxes again in PBEsol without spin–orbit coupling, where its volume is 2.9% smaller.", "In μΩ cm, the resistivity is 1207 times the transport coupling, λ_tr, over the square of the plasma energy in eV, times 0.97 for how fully 300 K excites the phonons, and times 0.69 for the rest: the current favours the states that scatter least, and the bands change within kT of the Fermi level. The rise with temperature and the value at 77 K are by Ziman's formula, which at 77 K lay 10 to 80% above the full Boltzmann equation in our tests.", "The mean free path isn't scaled to the converged plasma energy, and its convergence with the mesh for the Fermi surface wasn't checked. With an eighth of the points on the mesh for the Fermi surface, the resistivity comes out within 1%, and the wire's differs by under 1%. The full mesh's density of states is within 3% of the converged one. There were 2 runs, in which the phonons' mesh, the k-points and the Fermi surface's mesh stood for supercells of the following widths. At 13, 40 and 105 Å, the softest phonons depended much on their interpolation, and λ was 0.35. The run at 17, 34 and 103 Å gave this result. At q = (0.5, 0, 0.5) in the reciprocal axes of the cell that is given, where a distortion would double the primitive cell, the phonons are merely interpolated, so an instability there could be missed."]}, "run_times": {"this_property": ["PBEsol single point, 2 runs (8 atoms): 6 s (98 k-points) and 11 s (900 k-points) on 4 vCPUs (Intel Xeon).", "PBEsol relaxation (8 atoms, 363 k-points, 6 steps): 12 s on 4 vCPUs (Intel Xeon).", "PBEsol+SOC DFPT electron–phonon coupling with its ground state, Boltzmann resistivity and Eliashberg equations, 2 runs (8 atoms): 35 min (432 k-points, 16-point q-mesh, 8,192-point fine k- and q-mesh) and 45 min (400 k-points, 50-point q-mesh, 10,800-point fine k- and q-mesh) on 60 vCPUs (Intel Xeon).", "Together these used 80 vCPU-hours."]}}